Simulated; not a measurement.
{"material": "amorphous SiO₂/largely crystalline HfO₂ with an oxide layer of 75% Zr and 25% Dy", "family": "dipole layers between amorphous silica and largely crystalline hafnia", "design": {"dopant": "Dy", "codopant": "Zr", "share": 75}, "added_cations_1e14_per_cm2": {"Dy": 1.81, "Zr": 5.44}, "method": "Learned potentials made this structure. NEP89 quenched the two films, and PET-MAD relaxed them, and then, with every mass set to 25 u, melted the middle of the stack at 5000 K, held it at 3200 K for 4.5 ps, cooled it to 1400 K in 9 ps and then to 100 K, and relaxed it. r²SCAN in our DFT code at 500 eV (PAW, Γ point, dipole correction) then relaxed it for up to 12 steps, towards 0.12 eV/Å. Atoms tagged 0 stayed where the potentials put them, and those tagged 2 moved as one body. The undoped stacks' and crystalline oxides' values were calculated beforehand in our DFT code, with the same PAW files. A threshold shift is the vacuum step of a blank, which is the same stack with a layer of HfO₂, less this stack's. The learned potential is poor for open 4f shells, so it melted Y in place of Dy, and only the DFT relaxation tells the two apart. There Dy is trivalent, with its 4f electrons held in the core, so their levels are left out of the gap.", "check_against_measurements": "This method missed its check: for six elements, differences between mean shifts were 0.32 V off, where 0.25 was allowed and predicting no change gives 0.44. That supports a large change's direction, and not its size. The other quantities are unchecked. Measured with Dy alone, in other stacks: about −0.25 V from a 1 nm cap, of which an unknown share reached the interface (Van Elshocht et al., Journal of Vacuum Science and Technology B 27, 209, 2009). No measured shift was compared for Zr.", "limits": "There is no silicon channel, gate metal or fixed charge, and the layer was put at the interface by hand. The potentials have no explicit long-range electrostatics. PET-MAD's energies favour large dipoles more than r²SCAN's do, so it probably exaggerates differences between layers. The slab's free faces can set its gap. The melt's height is fixed by an assumed volume for each oxide, which the added thickness mostly repeats.", "note": "This is one small glass. Its step scatters from glass to glass by 0.6 to 1.2 V, depending on the layer, so only the mean of many is a prediction. A state's shares are as our DFT code divides it among the atoms, and another division would give other shares.", "caution": "Some of these results are doubtful; see the notes after them.", "zero_of_the_shifts": "The blank only adds HfO₂ to HfO₂, which should shift nothing, yet its vacuum step lies 0.26 ± 0.05 V from that of the stack with no layer, for an unknown cause. So the zero of these shifts is unsure by about that much, and those from the blank were mostly more negative than the measured ones. This layer's mean shift is negative from the blank and positive from the stack with no layer, so the calculation doesn't show which way it moves a threshold.", "threshold_shift_of_all_cells_V": {"mean": -0.199, "standard_error": 0.063, "cells": 128, "mean_from_the_stack_with_no_layer": 0.065}, "r2SCAN": {"vacuum_step_hafnia_less_silica_eV": 0.244, "slab_gap_eV": 3.342, "highest_filled_state_shares": {"O": 0.96, "Si": 0.0, "Hf": 0.04, "Zr": 0.0, "Dy": 0.0}, "lowest_empty_state_shares": {"O": 0.6, "Si": 0.38, "Hf": 0.0, "Zr": 0.02, "Dy": 0.0}, "threshold_shift_V": -1.242, "largest_force_left_eV_per_angstrom": 0.067, "dopants": {"Dy": {"effective_coordination_number": 5.12, "oxygen_bond_angstrom": 2.251, "share_of_its_oxygens_on_Si": 0.44, "share_of_its_oxygens_on_Hf": 0.44}, "Zr": {"effective_coordination_number": 5.49, "oxygen_bond_angstrom": 2.111, "share_of_its_oxygens_on_Si": 0.43, "share_of_its_oxygens_on_Hf": 0.5}}, "Si_O_Si_bridges": 41, "oxygens_on_one_Si": 13, "O_O_bonds": 0}, "structure_from_the_learned_potentials": {"cell_angstrom": [10.5, 10.5, 29.0], "elements": "O O Si Si Si Si O Si O O O Si O O O O O O O O Si Si Si Si O O O O O O O Si O O O O O O Si O Si O O O Si Si Si Si O O Si Si Si O O O Si O O O O O O Si Si Si O O O O O O Hf O O O Hf O Hf O O Hf Hf O Hf O O O O Hf O Hf Hf O O O O O O O O O O O O O O O O Hf O O Hf Hf O Hf O O O O Hf Hf Hf O Hf Hf Hf Hf O O O O O O Hf O O O O Hf Hf O O Hf Zr Dy O O Dy O O O O O O O O Zr Zr Zr O Zr O O O O Zr", "tags": "01000011111001110101001001000010001001101101101111101111101100010011000011211122222122212221112211222121211111121222211212121221121122211211212111111111111111111111111", "positions_angstrom": [[1.488, 1.186, 6.93], [1.717, 2.16, 11.433], [5.208, 3.607, 6.274], [2.001, 6.512, 8.495], [0.108, 1.765, 7.624], [2.524, 10.424, 6.704], [9.467, 1.677, 11.14], [6.796, 5.429, 12.645], [2.677, 5.912, 11.916], [3.877, 3.649, 11.67], [7.44, 5.853, 14.097], [10.142, 4.735, 7.924], [2.964, 9.984, 8.223], [0.016, 6.027, 11.214], [4.199, 1.435, 12.61], [0.742, 8.208, 17.87], [0.076, 7.246, 5.13], [0.306, 4.602, 14.762], [6.92, 10.474, 6.143], [4.188, 9.764, 14.508], [5.449, 0.636, 6.476], [6.545, 5.991, 6.416], [4.078, 5.252, 11.446], [3.738, 6.014, 6.139], [5.057, 3.62, 7.89], [6.586, 3.733, 9.986], [7.717, 6.801, 5.66], [5.443, 2.107, 5.797], [2.614, 6.814, 5.306], [1.752, 9.341, 5.772], [2.002, 7.252, 9.918], [5.653, 4.68, 8.954], [9.348, 0.839, 7.115], [1.266, 7.563, 7.499], [9.589, 9.571, 13.243], [9.539, 5.99, 7.104], [3.376, 6.123, 7.724], [2.994, 1.724, 14.966], [9.168, 5.167, 10.922], [9.103, 8.836, 6.245], [0.637, 9.54, 12.706], [0.488, 1.568, 9.164], [10.342, 3.314, 7.144], [7.141, 0.732, 10.262], [5.619, 9.207, 15.079], [9.23, 7.217, 6.06], [3.346, 2.116, 11.443], [8.294, 10.256, 13.99], [4.509, 5.405, 9.885], [9.246, 4.648, 9.339], [0.46, 1.318, 10.773], [4.172, 0.146, 9.102], [2.806, 0.048, 14.898], [6.894, 9.361, 14.02], [9.084, 3.936, 11.986], [1.146, 8.026, 12.402], [1.427, 6.804, 11.389], [7.96, 9.428, 8.34], [0.742, 10.289, 11.254], [3.747, 1.356, 10.026], [6.523, 4.466, 5.848], [3.907, 4.44, 5.711], [3.986, 0.092, 5.957], [6.722, 10.089, 9.303], [1.427, 7.761, 5.882], [8.323, 10.082, 6.913], [5.274, 5.903, 12.339], [5.251, 9.47, 9.719], [5.176, 6.732, 5.949], [1.083, 5.178, 8.535], [6.45, 5.825, 8.066], [5.37, 0.556, 8.096], [7.559, 1.686, 19.774], [4.038, 0.463, 18.294], [7.482, 4.276, 22.047], [8.849, 5.034, 16.392], [5.679, 9.681, 18.384], [9.285, 5.678, 20.162], [7.482, 8.057, 23.426], [0.487, 6.81, 21.845], [3.982, 4.282, 22.057], [5.733, 5.393, 22.33], [3.98, 8.06, 23.432], [8.684, 10.313, 15.627], [5.732, 0.149, 22.339], [0.482, 4.281, 22.056], [9.232, 1.511, 23.819], [7.505, 5.655, 18.378], [2.231, 1.516, 23.826], [3.982, 2.812, 23.45], [5.732, 1.513, 23.816], [0.513, 7.099, 19.682], [7.528, 7.131, 19.734], [2.225, 8.2, 19.915], [2.232, 9.208, 23.863], [2.232, 3.961, 23.87], [0.277, 0.208, 18.172], [2.168, 0.362, 20.099], [9.228, 3.956, 23.868], [0.485, 9.535, 22.046], [3.974, 1.563, 21.863], [4.026, 4.514, 14.558], [2.23, 6.766, 23.81], [6.658, 3.747, 12.863], [7.48, 1.558, 21.861], [9.232, 2.941, 19.854], [3.882, 5.785, 18.156], [5.634, 5.646, 20.147], [0.524, 3.082, 18.021], [5.703, 4.384, 18.516], [7.921, 1.221, 13.327], [3.97, 6.811, 21.846], [0.517, 6.145, 16.091], [0.484, 8.058, 23.431], [5.734, 9.204, 23.858], [2.232, 0.154, 22.344], [7.482, 9.531, 22.04], [2.214, 10.177, 16.334], [7.464, 3.015, 17.98], [3.98, 9.536, 22.047], [2.251, 9.678, 18.314], [0.482, 2.811, 23.451], [4.0, 1.808, 19.754], [9.233, 6.761, 23.798], [0.396, 1.593, 19.689], [9.232, 5.392, 22.33], [2.232, 5.398, 22.335], [3.98, 7.134, 19.705], [5.804, 0.366, 20.153], [5.735, 3.958, 23.869], [7.629, 0.344, 18.185], [6.184, 2.381, 15.373], [5.73, 6.764, 23.797], [0.484, 1.563, 21.864], [7.482, 2.809, 23.447], [2.198, 5.671, 20.166], [9.22, 0.486, 20.315], [9.231, 9.202, 23.856], [2.174, 2.839, 19.977], [9.195, 4.379, 18.444], [9.234, 0.148, 22.34], [9.246, 8.212, 19.479], [7.48, 6.805, 21.843], [2.238, 4.325, 18.615], [7.603, 1.473, 16.418], [8.743, 3.959, 14.368], [2.214, 6.987, 15.563], [9.302, 2.382, 15.758], [1.07, 2.792, 15.847], [5.816, 2.887, 19.946], [7.78, 5.961, 11.4], [5.498, 7.613, 15.499], [5.802, 8.197, 19.879], [7.339, 8.151, 17.733], [2.186, 4.579, 16.562], [4.008, 8.47, 18.107], [5.833, 5.209, 16.568], [3.861, 5.924, 15.959], [9.393, 9.129, 17.521], [7.662, 2.409, 11.437], [9.412, 7.545, 16.15], [4.711, 2.755, 14.132], [0.415, 5.656, 18.158], [3.989, 3.268, 18.255], [5.978, 10.167, 16.356], [1.64, 10.255, 13.764], [7.371, 6.529, 16.272]]}, "structure_after_r2SCAN": {"cell_angstrom": [10.5, 10.5, 29.0], "elements": "O O Si Si Si Si O Si O O O Si O O O O O O O O Si Si Si Si O O O O O O O Si O O O O O O Si O Si O O O Si Si Si Si O O Si Si Si O O O Si O O O O O O Si Si Si O O O O O O Hf O O O Hf O Hf O O Hf Hf O Hf O O O O Hf O Hf Hf O O O O O O O O O O O O O O O O Hf O O Hf Hf O Hf O O O O Hf Hf Hf O Hf Hf Hf Hf O O O O O O Hf O O O O Hf Hf O O Hf Zr Dy O O Dy O O O O O O O O Zr Zr Zr O Zr O O O O Zr", "tags": "01000011111001110101001001000010001001101101101111101111101100010011000011211122222122212221112211222121211111121222211212121221121122211211212111111111111111111111111", "positions_angstrom": [[1.488, 1.186, 6.93], [1.749, 2.112, 11.418], [5.208, 3.607, 6.274], [2.001, 6.512, 8.495], [0.108, 1.765, 7.624], [2.524, 10.424, 6.704], [9.519, 1.687, 11.22], [6.76, 5.495, 12.466], [2.602, 5.879, 11.862], [3.846, 3.659, 11.613], [7.454, 5.975, 13.853], [10.142, 4.735, 7.924], [2.964, 9.984, 8.223], [-0.038, 6.09, 11.078], [4.366, 1.426, 12.386], [0.748, 8.24, 17.483], [0.076, 7.246, 5.13], [0.283, 4.691, 14.409], [6.92, 10.474, 6.143], [4.123, 9.775, 14.12], [5.449, 0.636, 6.476], [6.545, 5.991, 6.416], [4.024, 5.264, 11.4], [3.738, 6.014, 6.139], [5.057, 3.62, 7.89], [6.587, 3.744, 9.941], [7.717, 6.801, 5.66], [5.443, 2.107, 5.797], [2.614, 6.814, 5.306], [1.752, 9.341, 5.772], [2.025, 7.275, 9.896], [5.653, 4.68, 8.954], [9.348, 0.839, 7.115], [1.266, 7.563, 7.499], [9.504, 9.595, 12.914], [9.539, 5.99, 7.104], [3.376, 6.123, 7.724], [2.992, 1.767, 14.635], [9.126, 5.21, 10.815], [9.103, 8.836, 6.245], [0.58, 9.555, 12.488], [0.464, 1.67, 9.159], [10.342, 3.314, 7.144], [7.2, 0.812, 10.133], [5.552, 9.236, 14.713], [9.23, 7.217, 6.06], [3.375, 2.117, 11.345], [8.216, 10.23, 13.702], [4.469, 5.385, 9.842], [9.21, 4.627, 9.273], [0.474, 1.324, 10.739], [4.172, 0.146, 9.102], [2.783, 0.1, 14.571], [6.839, 9.32, 13.655], [9.061, 3.993, 11.869], [1.103, 8.032, 12.322], [1.388, 6.806, 11.331], [7.96, 9.428, 8.34], [0.739, 10.242, 11.011], [3.709, 1.427, 9.888], [6.523, 4.466, 5.848], [3.907, 4.44, 5.711], [3.986, 0.092, 5.957], [6.722, 10.125, 9.273], [1.427, 7.761, 5.882], [8.323, 10.082, 6.913], [5.234, 5.979, 12.213], [5.263, 9.524, 9.763], [5.176, 6.732, 5.949], [1.083, 5.178, 8.535], [6.45, 5.825, 8.066], [5.37, 0.556, 8.096], [7.555, 1.744, 19.383], [4.02, 0.515, 17.899], [7.47, 4.339, 21.64], [8.867, 5.114, 16.08], [5.66, 9.735, 17.998], [9.275, 5.742, 19.771], [7.471, 8.12, 23.019], [0.476, 6.873, 21.437], [3.971, 4.345, 21.649], [5.721, 5.456, 21.923], [3.969, 8.123, 23.024], [8.648, 10.304, 15.297], [5.721, 0.212, 21.931], [0.471, 4.344, 21.649], [9.22, 1.574, 23.411], [7.494, 5.72, 18.01], [2.22, 1.579, 23.419], [3.97, 2.875, 23.043], [5.721, 1.576, 23.409], [0.513, 7.154, 19.303], [7.51, 7.199, 19.356], [2.221, 8.259, 19.537], [2.221, 9.271, 23.456], [2.221, 4.024, 23.462], [0.264, 0.253, 17.776], [2.153, 0.424, 19.698], [9.217, 4.019, 23.461], [0.474, 9.598, 21.639], [3.963, 1.626, 21.456], [4.008, 4.571, 14.255], [2.219, 6.829, 23.402], [6.631, 3.823, 12.704], [7.469, 1.621, 21.454], [9.237, 2.998, 19.48], [3.864, 5.839, 17.769], [5.622, 5.71, 19.742], [0.524, 3.134, 17.629], [5.706, 4.433, 18.124], [7.769, 1.223, 13.145], [3.959, 6.874, 21.438], [0.525, 6.23, 15.744], [0.473, 8.121, 23.024], [5.723, 9.267, 23.451], [2.221, 0.217, 21.936], [7.471, 9.594, 21.632], [2.211, 10.201, 15.99], [7.486, 3.074, 17.607], [3.969, 9.598, 21.639], [2.248, 9.719, 17.951], [0.47, 2.874, 23.043], [3.994, 1.87, 19.349], [9.222, 6.824, 23.391], [0.389, 1.65, 19.289], [9.221, 5.455, 21.923], [2.22, 5.461, 21.928], [3.975, 7.191, 19.319], [5.794, 0.43, 19.742], [5.724, 4.021, 23.462], [7.612, 0.393, 17.797], [6.195, 2.528, 15.151], [5.719, 6.827, 23.389], [0.472, 1.626, 21.456], [7.471, 2.872, 23.039], [2.192, 5.732, 19.769], [9.21, 0.538, 19.898], [9.219, 9.264, 23.449], [2.169, 2.901, 19.581], [9.2, 4.444, 18.091], [9.222, 0.211, 21.932], [9.241, 8.259, 19.09], [7.469, 6.868, 21.435], [2.235, 4.384, 18.232], [7.617, 1.512, 16.061], [8.724, 4.048, 14.174], [2.205, 7.068, 15.178], [9.332, 2.393, 15.414], [1.076, 2.881, 15.473], [5.808, 2.949, 19.546], [7.728, 6.0, 11.207], [5.436, 7.662, 15.167], [5.785, 8.265, 19.494], [7.306, 8.229, 17.363], [2.156, 4.674, 16.182], [4.0, 8.512, 17.712], [5.832, 5.285, 16.199], [3.852, 6.024, 15.622], [9.4, 9.186, 17.176], [7.67, 2.424, 11.368], [9.397, 7.608, 15.801], [4.737, 2.825, 13.903], [0.416, 5.707, 17.793], [3.984, 3.324, 17.85], [5.933, 10.236, 15.945], [1.556, 10.359, 13.489], [7.361, 6.615, 15.961]]}, "notes_on_the_results": {"known_limit": "Where our DFT code holds a lanthanide's 4f shell in the core, it uses pslibrary's PAW files with an added f projector. That projector was set by agreement with VASP, so a repeat in VASP isn't wholly independent. "}, "run_times": ["melt and quench of 2 cells with the learned potential PET-MAD, 64 runs (167 atoms): 2,020 to 5,222 s each on 4 vCPUs (AMD EPYC, Intel Xeon).", "r²SCAN relaxation in our DFT code, 128 runs (167 atoms): 122 to 805 s each on 16 vCPUs (AMD EPYC, Intel Xeon).", "HSE06 single point in our DFT code, 4 runs (167 atoms): 458 to 646 s each on 16 vCPUs (AMD EPYC)."]}